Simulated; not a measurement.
{"formula": "Cr2MnGeN", "space_group": "I4/mcm", "property": "optical response and colour of a metal", "method": {"name": "r²SCAN", "program": "dft", "known_error": "In our tests on 21 metals, its reflectance near 633 nm missed the measured one by 4 percentage points in the median, but by 19 to 28 in copper, TiN and AuAl₂, and in an earlier test by 38 in VN."}, "notes": ["The spectrum is that of independent particles, without local fields or spin–orbit coupling. The free electrons' damping isn't calculated, but taken as 0.1 eV. The transitions between bands are smeared by 0.1 eV, and their lifetimes, which would smooth peaks and dips, are left out.", "A reflectance is a flat surface's at normal incidence, and the colour is that of its mirror reflection in daylight. They and ε are means over polarisations. The film is free-standing and has that mean ε, and the sunlight is AM1.5G. The sphere is far smaller than the wavelength, and a value for a range is a mean over photon energy.", "These are the figures of the magnetic order that is given, and can change much with that order. The plasma energy and colour can be far off if the moments are false.", "The lowest plasmon is taken as the first energy at which ε₁ rises through zero with an ε₂ under 2, or under 5 if that zero is sharp. The strongest peak of energy loss can lie far higher. Over 8 eV ε₁ often grazes zero, so the plasmon can be many eV wide, and another zero could have counted. Its energy hasn't been tested against measurement.", "The remaining notes are on the crystal's structure and ground state.", "r²SCAN can give a metal moments that are too large, or that the real one lacks, and can choose the wrong order.", "r²SCAN puts the magnetic metals Cr, Fe and Co too low in energy beside many of their compounds, so this crystal's energy above the hull may be too high."], "structure": {"cell": {"a": 5.381, "c": 8.27}, "sites": [["Cr", "8h", 0.1833, 0.6833, 0], ["Mn", "4a", 0, 0, 0.25], ["Ge", "4b", 0, 0.5, 0.25], ["N", "4c", 0, 0, 0]], "relaxed_in": "r²SCAN", "starting_structure": "a calculated one, made by putting other elements into a structure from the Materials Project or the Crystallography Open Database and relaxing it with the learned potential PET-OMat"}, "values": {"unscreened_plasma_energy_of_free_electrons_eV": 3.96, "least_unscreened_plasma_energy_over_polarisations_eV": 3.45, "polarisation_of_plasmon_and_onset": "along c", "lowest_plasmon_eV": 16.58, "interband_onset_eV": null, "reflectance_percent": {"450 nm": 47, "550 nm": 48, "633 nm": 49, "650 nm": 49}, "permittivity_at_633_nm": {"ε1": 4.3, "ε2": 18}, "interband_ε2": {"0.5 eV": 28, "0.75 eV": 18, "1 eV": 25, "1.25 eV": 27, "1.5 eV": 24, "2 eV": 18, "3 eV": 14, "5 eV": 9.1}, "colour_CIELAB": {"L*": 75, "a*": 0, "b*": 1, "C*": 1}, "sunlight_absorbed_by_an_opaque_piece_percent": 47, "daylight_through_a_10_nm_film_percent": 25, "width_of_hyperbolic_range_eV": 0.0, "absorption_of_a_small_sphere_in_water_um2_per_um3": {"400 to 700 nm": 14, "700 to 1350 nm": 5.3}, "mean_interband_ε2_from_800_to_2500_nm": 24}, "ground_state": {"method": "r²SCAN", "program": "dft", "energy_above_hull_meV_per_atom": 88, "magnetic_order": "ferrimagnetic"}, "notes_on_the_results": {"notes": ["The free electrons' plasma energy is 3.96 eV (3.5 across c and 4.8 along c). The plasmon is given for light polarised along c, where the crystal conducts best. That polarisation's ε₁ first rises through zero at 0.95 eV, but with an ε₂ of 18 that is too damped to count as a plasmon. The lowest zero that is sharp, or has little loss, is the plasmon at 16.58 eV.", "Up to 8 eV, the mean ε₂ of the transitions between bands has a local peak of 31 at 1.2 eV. For light polarised along c, the ε₂ of the transitions between bands is already over 1 at 0.3 eV, the lowest energy that is looked at, so no onset is given. A clear window, in which it stays under 1 just above the plasmon, is looked for only where the plasmon lies under 5 eV.", "At 633 nm, depending on the polarisation, it reflects 51% across c and 45% along c, a contrast of 5 points by the unrounded values.", "The absorption of a small sphere of it in water has no strong, clear peak between 0.5 and 5 eV, but rises to 54 μm² per μm³ by 5 eV. The sphere's plasmon needs ε₁ near −3.5 and a small ε₂.", "From 5.16 eV to 5.49 eV, ε₁ is negative for one polarisation and positive for another, and that is the widest of several such stretches. But to count as hyperbolic it has to be larger in size than ε₂ in both, and no such range is 0.05 eV wide. Within that stretch it comes nearest at 5.32 eV, where ε is 0.79 + 8.6i across c and −1.1 + 9.9i along c."]}, "run_times": {"this_property": ["r²SCAN single point with independent-particle optics (10 atoms, 9×9×9 k-mesh, 133 bands, k·p interpolation between the k-points, spin-polarised): 2.4 min on 4 vCPUs (AMD EPYC)."]}}